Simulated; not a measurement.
{"formula": "V12CuGe3", "space_group": "Pmmm", "property": "relaxed structure and formation energy", "method": {"name": "r²SCAN", "program": "dft", "known_error": "On magnetic metals in our tests, it missed measured formation enthalpies by 0.08 eV per atom and volumes by 2% on average. Its competing phases and elements may have used any of our builds. Put on one zero, their energies agreed within 0.13 meV per atom in nine of ten, but about one magnetic run in fifty ended in another state."}, "notes": ["A learned potential took the relaxation's first steps, and DFT finished it. No distortion of lower symmetry was looked for, except any that an order of spins or orbitals brings, so the crystal may be unstable against one.", "The hull is built from a list of measured and predicted phases of these elements, in the same method. Most of those were relaxed by a learned potential and then loosely by DFT, which in a few left the potential's cell as it was.", "In our tests the cohesive energies of 22 transition metals missed by 0.4 eV per atom on average, and a compound carries its elements' errors in proportion.", "The states at the Fermi level are averaged over about 0.1 eV.", "A label such as V1 counts that element's sites, in the structure's order.", "The formation energy is relative to bcc V, fcc Cu and diamond Ge.", "Our list of phases has no other structure of this formula, so none was compared.", "r²SCAN can give a metal moments that are too large, or that the real one lacks, and can choose the wrong order."], "caution": "Some of these results are doubtful; see the notes after them.", "values": {"formation_energy_eV_per_atom": -0.269, "energy_above_hull_meV_per_atom": 24, "cohesive_energy_eV_per_atom": 4.74, "band_gap_eV": 0.0, "states_at_fermi_level_per_eV_per_atom": 1.04, "unenhanced_sommerfeld_coefficient_mJ_per_K2_per_mol_of_atoms": 2.46, "density_g_per_cm3": 6.96, "volume_Å3_per_atom": 13.31, "magnetic_order": "antiferromagnetic", "kind_of_order_is_decided_in_this_method": true, "net_moment_μB_per_formula_unit": 0.0, "dimensions_of_bonding": 3, "is_polar": false, "nearest_neighbours_Å": {"V–V": 2.3, "V–Ge": 2.62, "V–Cu": 2.63}, "neighbours": {"V1 and V3": "10 V (2 at 2.30 to 2.39 and 8 at 2.90 to 2.92 Å), 2 Cu at 2.63 to 2.65 Å and 2 Ge at 2.67 to 2.68 Å", "V2 and V4": "10 V (2 at 2.36 to 2.47 and 8 at 2.87 to 2.93 Å) and 4 Ge at 2.62 to 2.67 Å", "V5": "10 V (2 at 2.36 to 2.39 and 8 at 2.87 to 2.92 Å), 3 Ge (1 at 2.64 and 2 at 2.65 Å) and 1 Cu at 2.66 Å", "Cu": "12 V (4 at 2.63, 4 at 2.65 and 4 at 2.66 Å) [icosahedron]", "Ge1 and Ge2": "12 V at 2.62 to 2.68 Å [icosahedron]"}, "lowest_mixture_of_other_formulas": [{"formula": "V3Ge", "space_group": "Pm-3n", "share_of_atoms": 0.562, "formation_energy_eV_per_atom": -0.384, "structure_is_from": "the Materials Project"}, {"formula": "V7Ge", "space_group": "Pm-3", "share_of_atoms": 0.375, "formation_energy_eV_per_atom": -0.205, "structure_is_by_analogy": true}, {"formula": "Cu", "share_of_atoms": 0.062}], "energy_above_that_mixture_meV_per_atom": 24}, "structure": {"cell": {"a": 4.746, "b": 4.73, "c": 9.485}, "sites": [["V", "2m", 0, 0.2525, 0], ["V", "2n", 0, 0.2508, 0.5], ["V", "2s", 0.5, 0, 0.1214], ["V", "2s", 0.5, 0, 0.3699], ["V", "4x", 0.2516, 0.5, 0.2513], ["Cu", "1f", 0.5, 0.5, 0], ["Ge", "1h", 0.5, 0.5, 0.5], ["Ge", "2q", 0, 0, 0.2523]], "relaxed_in": "r²SCAN", "before_relaxation": {"source": "a calculated one from the Alexandria database", "space_group": "Pmmm", "cell": {"a": 4.751, "b": 4.764, "c": 9.488}, "sites": [["V", "2m", 0, 0.2541, 0], ["V", "2n", 0, 0.249, 0.5], ["V", "2s", 0.5, 0, 0.1192], ["V", "2s", 0.5, 0, 0.3702], ["V", "4x", 0.2483, 0.5, 0.2491], ["Cu", "1f", 0.5, 0.5, 0], ["Ge", "1h", 0.5, 0.5, 0.5], ["Ge", "2q", 0, 0, 0.2508]]}}, "notes_on_the_results": {"notes": ["The relaxed crystal is itself among the listed phases, one from Alexandria.", "In its magnetic order, a distortion shifts atoms by up to 0.05 Å, which is averaged out in the structure that is given."]}, "run_times": {"relaxation_and_ground_state": ["The learned potential PET-OMat, first guess at the structure, which DFT may not use (16 atoms): 9 s on 4 vCPUs (AMD EPYC).", "r²SCAN single point, 4 runs (16 atoms): from 14 s (48 k-points, spin-polarised) to 68 s (448 k-points, spin-polarised) on 4 vCPUs, summing to 2.3 min.", "r²SCAN single point, 56 runs (spin-polarised): from 12 s (16 atoms, 144 k-points, light settings) to 2.1 min (32 atoms, 72 k-points, light settings) on 16 vCPUs (AMD EPYC), summing to 32 min.", "r²SCAN relaxation (16 atoms, 180 k-points, spin-polarised, 6 steps): 97 s on 4 vCPUs (Intel Xeon 6975P-C).", "r²SCAN relaxation, 4 runs (spin-polarised): from 37 s to 86 s (both of those: 16 atoms, 180 k-points, 6 steps) on 16 vCPUs (AMD EPYC), summing to 4.4 min.", "r²SCAN single point, 4 runs (spin-polarised, light settings): from 97 s (16 atoms, 144 k-points) to 9.8 min (32 atoms, 72 k-points) on 16 vCPUs (AMD EPYC), summing to 19 min.", "r²SCAN single point with band energies (16 atoms, 448 k-points, bands at 303 k-points, spin-polarised): 2.2 min on 16 vCPUs (AMD EPYC).", "Together these used 16 vCPU-hours."]}}